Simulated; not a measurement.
{"formula": "RuPt2", "space_group": "Immm", "property": "Mössbauer parameters", "of": {"nucleus": "99Ru"}, "method": {"name": "r²SCAN", "program": "dft", "known_error": "In our tests its isomer shifts missed 11 measured ones by 0.06 mm/s on average, of a range of 1.9."}, "notes": ["The parameters are for atoms at rest. Velocities are for the γ ray of 89.4 keV. The coupling is eQVzz, for the excited level's tabulated quadrupole moment Q of +231 mb (Stone, IAEA, INDC(NDS)-0833, 2021).", "The hyperfine field rests on the calculated magnetic order, leaves out its orbital and dipolar parts, which can be as large, and isn't given as a value. In our tests on two oxides, with parallel spins, it was 0.9 and 2.9 times the measured one.", "The isomer shift is against Ru metal, from the density at the nucleus by a straight line that is fitted to the measured shifts of 11 sites. Four of those are complex ions, which we calculated in salts of our own choice. We haven't compared this nucleus's calculated couplings with measured ones.", "Spin–orbit coupling is left out, which can move the gradients at and beside Pt. In our tests it moved some heavy elements' by next to nothing, and Bi's in Bi₂Se₃ by over half.", "The gradients are those of the magnetic state, whose order, uneven filling of the orbitals or slight distortion can give a site a gradient or an asymmetry that the structure's symmetry forbids.", "The remaining notes are on the crystal's structure and ground state.", "The magnetic orders were compared without spin–orbit coupling, which is strong on Ru, and can change which is lowest.", "r²SCAN can give a metal moments that are too large, or that the real one lacks, and can choose the wrong order."], "caution": "Some of these results are doubtful; see the notes after them.", "values": {"sites": {"Ru": {"isomer_shift_mm_per_s": -0.36, "quadrupole_coupling_mm_per_s": 0.03, "contact_hyperfine_field_T": null}}}, "structure": {"cell": {"a": 2.745, "b": 3.907, "c": 8.263}, "sites": [["Ru", "2a", 0, 0, 0], ["Pt", "4i", 0, 0, 0.3362]], "relaxed_in": "r²SCAN", "starting_structure": "a calculated one, made by putting other elements into a structure from the Materials Project or the Crystallography Open Database and relaxing it with the learned potential PET-OMat"}, "ground_state": {"method": "r²SCAN", "program": "dft", "energy_above_hull_meV_per_atom": 46, "magnetic_order": "ferromagnetic"}, "notes_on_the_results": {"notes": ["At Ru, a coarser mesh of k-points changes the quadrupole coupling by 0.01 mm/s.", "So its gradient, in 10²¹ V/m², isn't given as a value: Vzz = +0.44 along c (towards a neighbouring Pt) and η = 0.93.", "At Ru the calculation gives a contact hyperfine field of −27.3 T, counted as positive along the crystal's net spin moment.", "By Löwdin's projections, Ru's d orbitals hold 7.19 electrons, and dxy + dx²−y² − (dxz + dyz)/2 − dz² is +0.01, with z along the axis of Vzz. These counts move charge from anions to cations, so they compare only between sites with like neighbours, and to about 0.03 electron. A positive imbalance makes Vzz more positive, but uneven p orbitals, which aren't counted, often outweigh it.", "The remaining notes are on the crystal's structure and ground state.", "Another structure of this formula, one from Alexandria in space group I4/mmm, lies 18 meV per atom below the crystal."]}, "run_times": {"this_property": ["r²SCAN single point with electric field gradients, 2 runs (3 atoms, spin-polarised): 34 s (9,000 k-points) and 99 s (24,000 k-points) on 16 vCPUs (AMD EPYC).", "r²SCAN single point (3 atoms, 4,608 k-points, spin-polarised): 2.0 min on 4 vCPUs (Intel Xeon).", "Together these used 43 vCPU-minutes."]}}